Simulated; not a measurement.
{"formula": "Mg3Bi2", "space_group": "P-3m1", "property": "relaxed structure and ground state", "method": {"name": "r²SCANh", "program": "dft", "in_general": "The crystal is relaxed with density functional theory in a plane-wave PAW code, using r²SCANh, a hybrid of r²SCAN with a tenth of exact exchange, with spin. DFT starts from a learned potential's guess (PET-MAD or PET-OMat) where that lies near the starting structure, and from the starting structure too where the guess goes far. A few collinear magnetic orders are tried wherever a moment survives, and the relaxation keeps the starting symmetry unless such an order lowers it. All this is at 0 K, for perfectly ordered crystals, without zero-point energy, spin–orbit coupling, a Hubbard U or long-range dispersion forces. Here r²SCAN relaxes each crystal first and searches its magnetic orders. r²SCANh then relaxes it again on a coarser k-mesh, and its energy is corrected to the usual mesh by the change that r²SCAN shows between the two. That leaves an error of about 2 meV per atom in an insulator, and up to 20 in a metal. Where both functionals give a crystal no moments and a gap of over 0.15 eV, and r²SCAN shows that the coarser mesh displaces its structure, that is corrected in the same way.", "caveats": ["Spin–orbit coupling, which is left out, may narrow or close this gap. In our tests on 266 insulators with bismuth, pooled over methods from PBE and r²SCAN to hybrids and G₀W₀, it took 0.45 eV off the gap in the median, and up to 1.7."]}, "values": {"volume_Å3_per_atom": 27.74, "density_g_per_cm3": 5.88, "formation_energy_eV_per_atom": -0.354, "band_gap_eV": 0.57, "least_direct_gap_eV": 0.73, "magnetic_order": "none"}, "structure": {"cell": {"a": 4.657, "c": 7.386}, "sites": [["Mg", "1a", 0, 0, 0], ["Mg", "2d", "1/3", "2/3", 0.3701], ["Bi", "2d", "1/3", "2/3", 0.7756]], "relaxed_in": "r²SCANh", "starting_structure": "a calculated one from the Materials Project", "before_relaxation": {"space_group": "P-3m1", "cell": {"a": 4.676, "c": 7.407}, "sites": [["Mg", "1a", 0, 0, 0], ["Mg", "2d", "1/3", "2/3", 0.37], ["Bi", "2d", "1/3", "2/3", 0.777]]}}, "notes_on_the_results": {"notes": ["Relaxed Mg₃Bi₂: space group P-3m1, 5 atoms in the primitive cell, 27.74 Å³ per atom, 5.88 g/cm³", "Neighbours: Mg1 has 6 Bi at 3.16 Å [octahedron, angles 85 to 95°]. Mg2 has 4 Bi (3 at 2.90 and 1 at 2.99 Å) and 3 Mg at 3.30 Å. Bi has 7 Mg (3 at 2.90, 1 at 2.99 and 3 at 3.16 Å).", "Formation energy: −0.354 eV per atom, from hcp Mg (space group P6_3/mmc) and rhombohedral Bi (space group R-3m).", "Magnetism: no moments.", "r²SCAN had relaxed the crystal to 27.92 Å³ per atom.", "Band gap (r²SCANh): 0.57 eV, indirect, from Γ to a point near k = (0.42, 0, 0.34). The least direct gap is 0.73 eV, at Γ. Spin–orbit coupling, which is left out, may narrow or close this gap. In our tests on 266 insulators with bismuth, pooled over methods from PBE and r²SCAN to hybrids and G₀W₀, it took 0.45 eV off the gap in the median, and up to 1.7. On this structure r²SCAN's gap is 0.25 eV, and its least direct gap is 0.43 eV. Here k is in the reciprocal axes of the conventional cell."]}, "run_times": {"this_calculation": ["r²SCAN single point, 6 runs (5 atoms): from 3 s (108 k-points, light settings) to 5 s (384 k-points) on 4 vCPUs (AMD EPYC), summing to 23 s.", "r²SCAN relaxation (5 atoms, 196 k-points, 4 steps): 6 s on 4 vCPUs (AMD EPYC).", "r²SCANh relaxation (5 atoms, 75 k-points, 4 steps): 11 s on 16 vCPUs (AMD EPYC).", "r²SCAN single point with band energies, 4 runs (5 atoms, 240 k-points): from 4 s (bands at 4 k-points) to 7 s (bands at 118 k-points) on 4 vCPUs (AMD EPYC), summing to 21 s.", "r²SCANh single point (5 atoms, 144 k-points): 7 s on 16 vCPUs (AMD EPYC).", "r²SCANh single point with band energies, 2 runs (5 atoms, 144 k-points): 17 s (bands at 2 k-points) and 21 s (bands at 4 k-points) on 16 vCPUs.", "Together these used 18 vCPU-minutes."]}}